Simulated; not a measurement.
{"material": "amorphous SiO₂/largely crystalline HfO₂ with an oxide layer of 50% C and 50% Gd", "family": "dipole layers between amorphous silica and largely crystalline hafnia", "design": {"dopant": "Gd", "codopant": "C", "share": 50}, "added_cations_1e14_per_cm2": {"C": 3.63, "Gd": 3.63}, "method": "Learned potentials made this structure. NEP89 quenched the two films, and PET-MAD relaxed them, and then, with every mass set to 25 u, melted the middle of the stack at 5000 K, held it at 3200 K for 4.5 ps, cooled it to 1400 K in 9 ps and then to 100 K, and relaxed it. r²SCAN in VASP at 420 eV (PAW, Γ point, dipole correction) then relaxed it for up to 12 steps, towards 0.12 eV/Å. Atoms tagged 0 stayed where the potentials put them, and those tagged 2 moved as one body. A threshold shift is the vacuum step of a blank, which is the same stack with a layer of HfO₂, less this stack's. The learned potential is poor for open 4f shells, so it melted Y in place of Gd, and only the DFT relaxation tells the two apart. There Gd is trivalent, with its 4f electrons held in the core, so their levels are left out of the gap. In trials with C alone, no chain of bonds joined the silica to the hafnia in 12 of 16 cells. The shift of such a cell is that of two separate faces with the oxide between them, and not of a bonded gate stack. About half of the carbon was free CO₂. Our DFT code has no PAW file of Eu, Gd or Yb with 4f in the core, so VASP calculated these cells. The undoped ones are our DFT code's.", "check_against_measurements": "This method missed its check: for six elements, differences between mean shifts were 0.32 V off, where 0.25 was allowed and predicting no change gives 0.44. That supports a large change's direction, and not its size. The other quantities are unchecked. No measured shift was compared for C. Measured with Gd alone, in other stacks: about −0.35 V from a cap of unknown dose, though +0.11 V without the gate's silicon overlayer (Caraveo-Frescas et al., Applied Physics Letters, 2012).", "limits": "There is no silicon channel, gate metal or fixed charge, and the layer was put at the interface by hand. The potentials have no explicit long-range electrostatics. PET-MAD's energies favour large dipoles more than r²SCAN's do, so it probably exaggerates differences between layers. The slab's free faces can set its gap. The melt's height is fixed by an assumed volume for each oxide, which the added thickness mostly repeats.", "note": "This is one small glass. Its step scatters from glass to glass by 0.6 to 1.2 V, depending on the layer, so only the mean of many is a prediction. A state's shares are of its weight inside VASP's PAW spheres, and another division would give other shares.", "zero_of_the_shifts": "The blank only adds HfO₂ to HfO₂, which should shift nothing, yet its vacuum step lies 0.26 ± 0.05 V from that of the stack with no layer, for an unknown cause. So the zero of these shifts is unsure by about that much, and those from the blank were mostly more negative than the measured ones.", "threshold_shift_of_all_cells_V": {"mean": -0.53, "standard_error": 0.09, "cells": 125, "mean_from_the_stack_with_no_layer": -0.276}, "r2SCAN": {"vacuum_step_hafnia_less_silica_eV": 1.856, "slab_gap_eV": 2.002, "highest_filled_state_shares": {"Si": 0.0, "O": 0.92, "Hf": 0.08, "C": 0.0, "Gd": 0.0}, "lowest_empty_state_shares": {"Si": 0.18, "O": 0.37, "Hf": 0.0, "C": 0.0, "Gd": 0.45}, "threshold_shift_V": -3.399, "largest_force_left_eV_per_angstrom": 0.142, "dopants": {"C": {"effective_coordination_number": 2.93, "oxygen_bond_angstrom": 1.286, "share_of_its_oxygens_on_Si": 0.25, "share_of_its_oxygens_on_Hf": 0.5}, "Gd": {"effective_coordination_number": 4.81, "oxygen_bond_angstrom": 2.272, "share_of_its_oxygens_on_Si": 0.44, "share_of_its_oxygens_on_Hf": 0.44}}, "Si_O_Si_bridges": 42, "oxygens_on_one_Si": 11, "O_O_bonds": 0}, "structure_from_the_learned_potentials": {"cell_angstrom": [10.5, 10.5, 30.0], "elements": "Si O Si Si Si O O O O Si O O Si O O O O O Si O O Si O O Si Si O Si O Si O O O O Si O O Si O Si O O O Si Si O Si Si Si O Si O O O Si O O O O O O O O Si O O O O O Si O O Hf O Hf O O O O O O Hf O O O Hf Hf O Hf O O Hf Hf Hf O O Hf O Hf O O Hf Hf Hf O Hf O O O Hf O O Hf Hf Hf O O O O O O Hf O O Hf O O O O O O O O O O Hf O O Hf Hf O O O O O O C O O C O O C O O O Gd C O O O O Gd Gd Gd O", "tags": "0000100111000100000111001101100111011011100001101100001110011011110010002212121222122121222221112111211221222211221221211221112222211111121111111111111111111111111111", "positions_angstrom": [[8.664, 9.329, 6.394], [10.185, 8.838, 6.333], [7.684, 6.596, 6.247], [7.259, 2.282, 8.673], [6.654, 8.923, 11.154], [2.057, 10.131, 6.315], [5.978, 1.662, 7.879], [2.345, 9.435, 14.205], [1.393, 0.982, 12.839], [2.769, 2.375, 9.261], [9.453, 3.037, 5.4], [3.985, 9.291, 7.79], [4.941, 5.082, 6.42], [10.097, 0.475, 10.894], [10.035, 4.465, 7.649], [1.264, 8.725, 8.379], [8.048, 9.364, 7.914], [1.68, 3.224, 8.446], [7.469, 8.053, 8.713], [3.105, 1.665, 14.658], [3.25, 7.744, 9.759], [1.189, 0.604, 11.274], [6.226, 5.941, 5.904], [8.746, 0.332, 5.783], [5.241, 4.449, 9.427], [5.483, 6.317, 12.123], [8.416, 2.32, 7.557], [8.53, 0.776, 11.178], [4.046, 3.323, 9.661], [5.539, 1.998, 6.333], [4.389, 0.881, 6.063], [1.349, 5.474, 12.558], [0.777, 7.365, 10.825], [7.808, 1.398, 9.9], [3.386, 0.126, 7.104], [2.013, 1.861, 10.62], [0.394, 4.915, 10.095], [2.026, 5.938, 6.267], [7.504, 10.161, 11.79], [2.041, 0.498, 14.314], [6.686, 3.687, 9.291], [6.88, 1.986, 5.41], [7.811, 8.13, 5.646], [4.512, 8.522, 9.091], [0.859, 4.606, 8.563], [4.378, 3.918, 13.081], [5.838, 3.905, 13.657], [1.22, 8.806, 6.757], [0.28, 5.872, 11.41], [5.359, 5.523, 10.681], [9.922, 4.499, 6.02], [8.8, 5.603, 5.625], [1.813, 5.718, 7.868], [5.887, 7.891, 8.573], [8.439, 5.617, 13.567], [6.601, 5.368, 13.08], [6.316, 7.713, 12.155], [4.932, 5.23, 8.024], [3.539, 5.602, 5.802], [1.841, 9.703, 10.793], [8.665, 1.838, 12.434], [0.9, 5.006, 5.504], [5.271, 9.364, 10.372], [1.719, 8.345, 9.888], [7.837, 8.232, 10.24], [9.284, 5.835, 12.143], [4.967, 3.49, 6.109], [1.839, 7.519, 6.014], [2.425, 5.271, 15.1], [8.409, 1.913, 5.986], [7.998, 6.759, 7.861], [3.024, 1.074, 8.348], [6.262, 5.207, 23.074], [7.374, 3.458, 22.784], [9.749, 3.412, 20.49], [10.096, 10.455, 22.586], [5.689, 6.784, 18.5], [7.705, 1.708, 24.598], [8.732, 5.29, 20.468], [4.896, 1.705, 24.55], [10.094, 3.45, 22.582], [3.598, 10.455, 24.173], [8.543, 4.18, 14.257], [2.126, 10.454, 22.781], [7.376, 10.46, 22.784], [7.146, 8.74, 19.345], [1.011, 1.704, 23.063], [6.135, 4.975, 20.865], [1.012, 8.705, 23.066], [2.454, 8.706, 24.595], [2.453, 1.707, 24.589], [8.85, 3.455, 24.171], [1.012, 5.204, 23.064], [7.191, 5.121, 19.138], [0.726, 1.684, 20.947], [5.899, 10.374, 18.871], [6.263, 8.709, 23.072], [8.727, 1.601, 20.667], [9.962, 6.945, 20.44], [6.051, 8.888, 20.935], [4.846, 10.458, 22.59], [1.96, 1.639, 19.287], [7.958, 3.177, 16.067], [8.85, 10.457, 24.173], [7.707, 5.206, 24.6], [1.873, 4.975, 19.011], [10.148, 1.706, 24.542], [4.897, 5.206, 24.548], [2.125, 6.955, 22.782], [6.26, 1.708, 23.073], [2.924, 3.066, 18.136], [0.603, 3.372, 19.007], [3.599, 6.954, 24.174], [3.596, 3.455, 24.173], [4.58, 10.445, 20.446], [10.093, 6.954, 22.582], [4.896, 8.704, 24.545], [8.387, 10.323, 18.896], [2.453, 5.205, 24.594], [8.704, 8.597, 20.676], [8.346, 7.076, 18.603], [8.852, 6.955, 24.174], [7.706, 8.711, 24.599], [0.724, 0.776, 15.381], [9.822, 10.38, 20.472], [6.019, 1.708, 20.827], [4.845, 6.955, 22.589], [10.148, 5.203, 24.539], [4.845, 3.455, 22.59], [2.125, 3.457, 22.777], [10.148, 8.7, 24.542], [6.786, 1.962, 17.115], [0.705, 8.663, 20.896], [3.471, 1.795, 20.609], [3.222, 4.816, 20.359], [2.115, 8.844, 19.324], [0.698, 5.206, 20.844], [7.374, 6.958, 22.789], [7.24, 1.521, 19.177], [4.661, 3.534, 20.531], [7.759, 1.651, 14.44], [7.988, 4.927, 17.005], [3.182, 0.065, 18.764], [8.636, 6.782, 14.629], [5.659, 3.604, 18.735], [9.748, 2.15, 16.307], [7.7, 2.067, 13.29], [5.964, 3.725, 15.244], [0.715, 10.423, 18.998], [4.392, 6.773, 18.257], [4.118, 6.65, 12.849], [3.286, 8.979, 20.806], [1.459, 5.74, 15.822], [8.239, 3.343, 19.011], [1.003, 6.917, 15.512], [3.746, 7.866, 18.345], [2.335, 3.508, 13.51], [0.192, 1.986, 15.471], [0.604, 2.928, 14.745], [0.905, 6.941, 18.88], [6.686, 2.736, 12.798], [3.786, 5.705, 17.891], [4.7, 2.829, 16.968], [9.374, 6.504, 16.712], [2.318, 7.316, 13.658], [0.901, 5.12, 16.782]]}, "structure_after_r2SCAN": {"cell_angstrom": [10.5, 10.5, 30.0], "elements": "Si O Si Si Si O O O O Si O O Si O O O O O Si O O Si O O Si Si O Si O Si O O O O Si O O Si O Si O O O Si Si O Si Si Si O Si O O O Si O O O O O O O O Si O O O O O Si O O Hf O Hf O O O O O O Hf O O O Hf Hf O Hf O O Hf Hf Hf O O Hf O Hf O O Hf Hf Hf O Hf O O O Hf O O Hf Hf Hf O O O O O O Hf O O Hf O O O O O O O O O O Hf O O Hf Hf O O O O O O C O O C O O C O O O Gd C O O O O Gd Gd Gd O", "tags": "0000100111000100000111001101100111011011100001101100001110011011110010002212121222122121222221112111211221222211221221211221112222211111121111111111111111111111111111", "positions_angstrom": [[8.664, 9.329, 6.394], [10.185, 8.838, 6.333], [7.684, 6.596, 6.247], [7.259, 2.282, 8.673], [6.657, 8.906, 11.164], [2.057, 10.131, 6.315], [5.978, 1.662, 7.879], [2.371, 9.353, 14.182], [1.378, 0.85, 12.782], [2.765, 2.373, 9.265], [9.453, 3.037, 5.4], [3.985, 9.291, 7.79], [4.941, 5.082, 6.42], [10.115, 0.394, 10.791], [10.035, 4.465, 7.649], [1.264, 8.725, 8.379], [8.048, 9.364, 7.914], [1.68, 3.224, 8.446], [7.469, 8.053, 8.713], [3.106, 1.576, 14.545], [3.255, 7.709, 9.724], [1.19, 0.54, 11.224], [6.226, 5.941, 5.904], [8.746, 0.332, 5.783], [5.243, 4.445, 9.422], [5.493, 6.271, 12.096], [8.416, 2.32, 7.557], [8.561, 0.739, 11.124], [4.051, 3.309, 9.635], [5.539, 1.998, 6.333], [4.389, 0.881, 6.063], [1.325, 5.489, 12.469], [0.717, 7.345, 10.726], [7.816, 1.36, 9.853], [3.386, 0.126, 7.104], [1.997, 1.849, 10.616], [0.387, 4.878, 10.07], [2.026, 5.938, 6.267], [7.514, 10.155, 11.756], [2.023, 0.402, 14.272], [6.692, 3.688, 9.269], [6.88, 1.986, 5.41], [7.811, 8.13, 5.646], [4.512, 8.522, 9.091], [0.859, 4.606, 8.563], [4.356, 3.747, 12.812], [5.789, 3.777, 13.477], [1.22, 8.806, 6.757], [0.227, 5.865, 11.362], [5.358, 5.542, 10.619], [9.922, 4.499, 6.02], [8.8, 5.603, 5.625], [1.813, 5.718, 7.868], [5.887, 7.891, 8.573], [8.393, 5.503, 13.465], [6.566, 5.268, 12.97], [6.307, 7.679, 12.129], [4.932, 5.23, 8.024], [3.539, 5.602, 5.802], [1.892, 9.669, 10.743], [8.75, 1.843, 12.311], [0.9, 5.006, 5.504], [5.271, 9.355, 10.37], [1.723, 8.305, 9.872], [7.841, 8.22, 10.235], [9.226, 5.751, 12.013], [4.967, 3.49, 6.109], [1.839, 7.519, 6.014], [2.333, 4.999, 14.902], [8.409, 1.913, 5.986], [7.998, 6.759, 7.861], [3.024, 1.074, 8.348], [5.905, 4.87, 22.569], [7.017, 3.12, 22.278], [9.418, 3.078, 20.004], [9.738, 10.118, 22.081], [5.28, 6.442, 18.022], [7.347, 1.371, 24.092], [8.381, 4.884, 19.916], [4.538, 1.368, 24.044], [9.737, 3.113, 22.077], [3.241, 10.117, 23.668], [8.529, 4.085, 14.159], [1.769, 10.117, 22.276], [7.018, 10.122, 22.279], [6.821, 8.464, 18.924], [0.653, 1.367, 22.558], [5.773, 4.637, 20.378], [0.655, 8.368, 22.56], [2.096, 8.368, 24.09], [2.096, 1.37, 24.084], [8.493, 3.118, 23.666], [0.655, 4.866, 22.559], [6.791, 4.824, 18.671], [0.36, 1.326, 20.444], [5.551, 10.066, 18.4], [5.906, 8.372, 22.567], [8.362, 1.34, 20.146], [9.543, 6.64, 20.009], [5.672, 8.568, 20.448], [4.489, 10.12, 22.085], [1.626, 1.288, 18.808], [7.77, 2.947, 16.068], [8.492, 10.12, 23.668], [7.349, 4.869, 24.095], [1.512, 4.627, 18.599], [9.79, 1.368, 24.037], [4.539, 4.869, 24.043], [1.767, 6.618, 22.277], [5.902, 1.371, 22.568], [2.592, 2.699, 17.688], [0.287, 3.026, 18.562], [3.241, 6.617, 23.669], [3.239, 3.118, 23.668], [4.215, 10.1, 19.972], [9.736, 6.616, 22.077], [4.539, 8.367, 24.04], [8.054, 10.027, 18.445], [2.096, 4.867, 24.089], [8.349, 8.337, 20.263], [7.948, 6.804, 18.297], [8.495, 6.618, 23.668], [7.349, 8.374, 24.094], [0.731, 0.662, 15.323], [9.486, 10.088, 19.999], [5.661, 1.387, 20.34], [4.488, 6.618, 22.084], [9.791, 4.866, 24.034], [4.488, 3.118, 22.085], [1.768, 3.119, 22.272], [9.791, 8.363, 24.036], [6.473, 1.564, 16.669], [0.342, 8.316, 20.372], [3.121, 1.436, 20.124], [2.871, 4.437, 19.907], [1.753, 8.517, 18.817], [0.328, 4.904, 20.346], [7.017, 6.621, 22.284], [6.873, 1.192, 18.706], [4.322, 3.174, 20.058], [7.762, 1.571, 14.281], [7.669, 4.827, 16.66], [2.829, -0.289, 18.258], [8.544, 6.758, 14.41], [5.378, 3.26, 18.278], [9.647, 2.011, 16.096], [7.748, 2.053, 13.161], [5.856, 3.541, 15.04], [0.361, 10.085, 18.502], [3.993, 6.406, 17.758], [4.134, 6.548, 12.833], [2.936, 8.62, 20.27], [1.316, 5.424, 15.598], [7.974, 2.971, 18.259], [0.928, 6.65, 15.38], [3.314, 7.501, 17.756], [2.253, 3.398, 13.26], [0.114, 1.858, 15.302], [0.522, 2.739, 14.496], [0.396, 6.6, 18.346], [6.735, 2.692, 12.612], [3.394, 5.313, 17.446], [4.367, 2.418, 16.485], [9.21, 6.325, 16.518], [2.342, 7.22, 13.712], [0.662, 4.727, 16.423]]}, "run_times": ["melt and quench of 2 cells with the learned potential PET-MAD, 64 runs (166 atoms): 3,452 to 7,091 s each on 4 vCPUs (AMD EPYC).", "r²SCAN relaxation in VASP, 126 runs (166 atoms): 1,033 to 8,499 s each on 16 vCPUs (AMD EPYC, Intel Xeon).", "HSE06 single point in VASP, 4 runs (166 atoms): 1,476 to 3,916 s each on 16 vCPUs (AMD EPYC)."]}